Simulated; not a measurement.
{"formula": "CaSnP4O12", "space_group": "C2/c", "property": "Bader charges", "method": {"name": "r²SCAN, with Bader's analysis of the density", "program": "our DFT code", "known_error": "In our tests on over 100 crystals, our DFT code's and VASP's mean charges of an element differed by 0.01 e in the median, and by about 0.3 e at most, in perchlorates, where our DFT code's match a calculation with all the electrons."}, "notes": ["Sites are numbered by element in the order of the structure's list, and are given only where an element's atoms differ by 0.05 e or more.", "A Bader charge is not an oxidation state: in a salt it's usually smaller, and in an alloy it also counts how the atoms share the space.", "Our own script averages the atoms' charges, and gives any maximum of the density on a bond between two like atoms of a non-metal or metalloid to those atoms.", "The values leave out spin–orbit coupling.", "The remaining notes are on the crystal's structure and ground state.", "The gap in r²SCAN is typically 20 to 30% too narrow, by our tests.", "With spin–orbit coupling a gap in r²SCAN is usually too narrow, so it needn't be nearer the real one than the gap without."], "caution": "The crystal's structure or ground state is in some doubt; see the notes after the results.", "structure": {"cell": {"a": 12.969, "b": 8.772, "c": 11.064, "beta": 120.56}, "sites": [["Ca", "4e", 0, 0.5277, 0.25], ["Sn", "4c", 0.25, 0.25, 0], ["P", "8f", 0.005, 0.231, 0.4782], ["P", "8f", 0.184, 0.0057, 0.68], ["O", "8f", 0.0321, 0.2687, 0.9164], ["O", "8f", 0.0429, 0.3561, 0.4205], ["O", "8f", 0.1022, 0.1425, 0.1523], ["O", "8f", 0.1069, 0.1029, 0.5397], ["O", "8f", 0.2065, 0.4554, 0.8232], ["O", "8f", 0.1998, 0.0846, 0.8061]], "relaxed_in": "r²SCAN", "starting_structure": "a calculated one from the Materials Project"}, "values": {"mean_charges_e": {"Ca": 1.7, "Sn": 1.61, "P": 3.88, "O": -1.57}, "charges_of_unlike_sites_e": {"O1": -1.55, "O2": -1.54, "O3": -1.61, "O4": -1.61, "O5": -1.55, "O6": -1.54}, "mean_basin_volumes_Å3": {"Ca": 12.2, "Sn": 19.3, "P": 3.0, "O": 17.7}}, "ground_state": {"method": "r²SCAN", "program": "our DFT code", "energy_above_hull_meV_per_atom": 56, "magnetic_order": "none"}, "notes_on_the_results": {"notes": ["The basins leave out 6% of the cell, where the density is under 0.001 electrons per bohr³.", "The remaining notes are on the crystal's structure and ground state.", "The crystal's relaxation moved far from the starting structure."]}, "run_times": {"this_property": ["Our DFT code, r²SCAN single point with Bader charges (36 atoms, 75 k-points): 34 s on 16 vCPUs (AMD EPYC)."]}}